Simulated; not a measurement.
{"formula": "La2CuAu4Ga3", "space_group": "P-4m2", "property": "relaxed structure and formation energy", "method": {"name": "r²SCAN", "program": "our DFT code", "known_error": "On alloys and other crystals with few anions or none in our tests, it missed measured formation enthalpies by 0.05 eV per atom and volumes by 1.5% on average. Its competing phases and elements may have used any of our builds. Put on one zero, their energies agreed within 0.13 meV per atom in nine of ten, but about one magnetic run in fifty ended in another state."}, "notes": ["A learned potential took the relaxation's first steps, and DFT finished it. No distortion of lower symmetry was looked for, except any that an order of spins or orbitals brings, so the crystal may be unstable against one.", "The values with spin–orbit coupling rest on a further run, with no atom moved. All the others leave it out. In our tests on six compounds, our DFT code and VASP differed by 0.01 eV per atom on average in the coupling's effect on the formation energy.", "The hull is built from a list of measured and predicted phases of these elements, in the same method. Most of those were relaxed by a learned potential and then loosely by DFT, which in a few left the potential's cell as it was.", "In our tests the cohesive energies of 22 transition metals missed by 0.4 eV per atom on average, and a compound carries its elements' errors in proportion.", "The states at the Fermi level are averaged over about 0.1 eV.", "A label such as Au1 counts that element's sites, in the structure's order.", "The formation energy is relative to double hcp La, fcc Cu, fcc Au and α-Ga.", "Our list of phases has no other structure of this formula, so none was compared."], "structure": {"cell": {"a": 4.488, "c": 10.216}, "sites": [["La", "2g", 0, 0.5, 0.2423], ["Cu", "1a", 0, 0, 0], ["Au", "1c", 0.5, 0.5, 0.5], ["Au", "1d", 0, 0, 0.5], ["Au", "2g", 0, 0.5, 0.8768], ["Ga", "1b", 0.5, 0.5, 0], ["Ga", "2g", 0, 0.5, 0.6308]], "relaxed_in": "r²SCAN", "before_relaxation": {"source": "a calculated one from the Alexandria database", "space_group": "P-4m2", "cell": {"a": 4.528, "c": 10.315}, "sites": [["La", "2g", 0, 0.5, 0.2421], ["Cu", "1a", 0, 0, 0], ["Au", "1c", 0.5, 0.5, 0.5], ["Au", "1d", 0, 0, 0.5], ["Au", "2g", 0, 0.5, 0.8756], ["Ga", "1b", 0.5, 0.5, 0], ["Ga", "2g", 0, 0.5, 0.6307]]}}, "values": {"formation_energy_eV_per_atom": -0.675, "energy_above_hull_meV_per_atom": 27, "cohesive_energy_eV_per_atom": 4.07, "band_gap_eV": 0.0, "states_at_fermi_level_per_eV_per_atom": 0.44, "unenhanced_sommerfeld_coefficient_mJ_per_K2_per_mol_of_atoms": 1.03, "density_g_per_cm3": 10.8, "volume_Å3_per_atom": 20.57, "magnetic_order": "none", "formation_energy_with_spin_orbit_eV_per_atom": -0.699, "band_gap_with_spin_orbit_eV": 0.0, "states_at_fermi_level_with_spin_orbit_per_eV_per_atom": 0.43, "dimensions_of_bonding": 3, "is_polar": false, "nearest_neighbours_Å": {"Au–Ga": 2.51, "Cu–Au": 2.57, "La–Cu": 3.34}, "neighbours": {"La": "2 Cu at 3.34 Å, 6 Ga (2 at 3.34 and 4 at 3.43 Å) and 8 Au (4 at 3.40 and 4 at 3.46 Å)", "Cu": "4 Au at 2.57 Å, 4 Ga at 3.17 Å and 4 La at 3.34 Å", "Au1 and Au2": "4 Ga at 2.61 Å, 4 Au at 3.17 Å and 4 La at 3.46 Å [distorted cuboctahedron]", "Au3": "3 Ga (1 at 2.51 and 2 at 2.57 Å), 2 Cu at 2.57 Å and 4 La at 3.40 Å", "Ga1": "4 Au at 2.57 Å, 4 Cu at 3.17 Å and 4 La at 3.34 Å", "Ga2": "5 Au (1 at 2.51 and 4 at 2.61 Å) and 4 La at 3.43 Å"}, "lowest_mixture_of_other_formulas": [{"formula": "LaAu2Ga2", "space_group": "P4/nmm", "share_of_atoms": 0.75, "formation_energy_eV_per_atom": -0.76, "structure_is_from": "Alexandria"}, {"formula": "LaAu2", "space_group": "Imma", "share_of_atoms": 0.15, "formation_energy_eV_per_atom": -0.883, "structure_is_from": "the Materials Project"}, {"formula": "Cu", "share_of_atoms": 0.1}], "energy_above_that_mixture_meV_per_atom": 27}, "notes_on_the_results": {"notes": ["No lower state came from starting with parallel or opposed spins."]}, "run_times": {"relaxation_and_ground_state": ["The learned potential PET-MAD, first guess at the structure, which DFT may not use (10 atoms): 11 s on 4 vCPUs (AMD EPYC).", "Our DFT code, r²SCAN single point, 8 runs (10 atoms): from 9 s (192 k-points, light settings) to 31 s (192 k-points, spin-polarised, light settings) on 4 vCPUs (AMD EPYC), summing to 2.4 min.", "Our DFT code, r²SCAN single point, 4 runs (20 atoms, spin-polarised, light settings): from 14 s (98 k-points) to 32 s (96 k-points) on 16 vCPUs (AMD EPYC), summing to 87 s.", "Our DFT code, r²SCAN relaxation, 2 runs (10 atoms): 15 s (196 k-points, 6 steps) and 21 s (432 k-points, 5 steps) on 16 vCPUs (AMD EPYC).", "Our DFT code, r²SCAN single point with band energies (10 atoms, 216 k-points, bands at 121 k-points): 13 s on 16 vCPUs (AMD EPYC).", "Our DFT code, r²SCAN single point with density of states (10 atoms, 147 k-points, 1,176-point k-mesh for the density of states): 12 s on 16 vCPUs (AMD EPYC).", "Our DFT code, r²SCAN+SOC single point with density of states (10 atoms, 147 k-points, 1,176-point k-mesh for the density of states): 37 s on 16 vCPUs (AMD EPYC).", "Together these used 60 vCPU-minutes."]}}